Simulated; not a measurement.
{"formula": "CeYCl3", "space_group": "C2/m", "property": "effective masses", "method": {"name": "r²SCAN+U without spin–orbit coupling or phonons, as the bare bands' conductivity masses, averaged over each edge's carriers at 300 K", "program": "The DFT code and BoltzTraP2 26.3.1", "known_error": "Our tests don't cover masses that fail their checks, or that are from a gap under 0.1 eV."}, "notes": ["Values are capped at 50 mₑ. A heavier mass is only rough, and the interpolation's noise can make it far too light.", "These masses can depend strongly on the U, and with the same U two codes differed by a quarter in one of our tests. Real carriers in such a crystal may hop as small polarons, which are left out.", "The remaining notes are on the crystal's structure and ground state.", "In our tests on UO₂, CeO₂ and CeF₃, the gap in r²SCAN+U was about 1 to 3 eV too narrow (against the measured gaps in Chen and Kaltsoyannis, J. Phys. Chem. C 126, 11426, 2022; Lukens et al., Chemical Science, 2023; and Itoh et al., Journal of Luminescence, 2009).", "r²SCAN+U can choose the wrong magnetic order, or give one to a crystal that really has none."], "caution": "Some of these results are doubtful; see the notes after them.", "values": {"electron_mass_mₑ": null, "hole_mass_mₑ": null}, "structure": {"cell": {"a": 15.338, "b": 3.955, "c": 10.522, "beta": 117.01}, "sites": [["Ce", "4i", 0.1379, 0, 0.2941], ["Y", "4i", 0.4092, 0, 0.0482], ["Cl", "4i", 0.0579, 0, 0.7516], ["Cl", "4i", 0.2271, 0, 0.1108], ["Cl", "4i", 0.3469, 0, 0.4899]], "relaxed_in": "r²SCAN+U (U = 1 eV on Ce)", "starting_structure": "a calculated one from the Alexandria database"}, "ground_state": {"method": "r²SCAN+U", "program": "dft", "energy_above_hull_meV_per_atom": 24, "magnetic_order": "antiferromagnetic"}, "notes_on_the_results": {"notes": ["Carrier masses, by BoltzTraP2 on the DFT code's bands in r²SCAN+U without spin–orbit coupling, whose gap is 0.63 eV. They are averaged over the carriers in all of a band edge's valleys at 300 K, with one relaxation time, and over magnetic domains. The figures in these notes are only a guide, and aren't given as values.", "Electrons: 20.1 mₑ along b, 23.2 at 18° from [101] and 71 at 5° from [10−1], with a harmonic mean of 28.1. Their density-of-states mass, with all bands and valleys, is 14.3 mₑ. At the edge's own wavevector, the next band of its spin lies 0.08 eV higher. Among the states within 0.1 eV of the edge, that vertical distance falls to zero.", "Holes: 1.77 mₑ along b, 2.64 along a and 37.6 normal to the ab plane, with a harmonic mean of 3.09. Their density-of-states mass, with all bands and valleys, is 5.96 mₑ. At the edge's own wavevector, the next band of its spin lies 0.11 eV lower. Among the states within 0.1 eV of the edge, that vertical distance falls to zero.", "The magnetic cell is twice as large as the crystal's primitive cell. That folds the bands, so the next band can be the same one, brought from another wavevector.", "These masses aren't settled, since they fail our usual checks: the electrons' interpolated slopes are too far from the calculated ones."]}, "run_times": {"this_property": ["r²SCAN+U single point with band energies, 10 runs (20 atoms, 72 k-points, spin-polarised): from 60 s (bands at 58 k-points) to 28 min (bands at 777 k-points) on 16 vCPUs, summing to 94 min.", "BoltzTraP2, band interpolation and Boltzmann transport (20 atoms, 26 bands, 434 irreducible k-points): 67 s on 4 vCPUs (AMD EPYC).", "Together these used 25 vCPU-hours."]}}